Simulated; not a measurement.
{"formula": "Cu4In3AlSe8", "space_group": "P1", "property": "surface energy and band edges", "of": {"face": "(1 -1 0)", "terminations": ["Cu4In3Al, with 3 Se at 0.71 Å beneath it as cut", "5 Se, with 3 Se at 0.20 Å beneath it as cut"]}, "method": {"name": "r²SCAN on a slab", "program": "dft"}, "notes": ["The cut breaks 3.5 Cu–Se (2.41 to 2.44 Å), 2.6 In–Se (2.60 to 2.62 Å) and 0.9 Al–Se (2.42 Å) bonds per nm², for the two new faces together.", "The slab's two sides differ, so its energy and stress are their means, and any pair of numbers is in the order of the terminations.", "The slab is bare and stoichiometric. A learned potential (PET-OMat) chose its cut.", "The remaining notes are on the crystal's structure and ground state.", "r²SCAN puts Cu's and Ag's filled d levels too high, so such a compound's gap is typically 0.6 to 1.1 eV too narrow, and can close."], "caution": "Some of these results are doubtful; see the notes after them.", "structure": {"cell": {"a": 5.749, "b": 7.049, "c": 10.761, "alpha": 90.12, "beta": 74.51, "gamma": 65.94}, "sites": [["Cu", "1a", 0, 0, 0], ["Cu", "1a", 0.1216, 0.1317, 0.6359], ["Cu", "1a", 0.4911, 0.5154, 0.5113], ["Cu", "1a", 0.6203, 0.6337, 0.1257], ["In", "1a", 0.2436, 0.2579, 0.2559], ["In", "1a", 0.3764, 0.3822, 0.8757], ["In", "1a", 0.8658, 0.8826, 0.3855], ["Al", "1a", 0.7485, 0.7571, 0.7556], ["Se", "1a", 0.0646, 0.8212, 0.5824], ["Se", "1a", 0.192, 0.929, 0.1792], ["Se", "1a", 0.3131, 0.0494, 0.815], ["Se", "1a", 0.4141, 0.2142, 0.461], ["Se", "1a", 0.5906, 0.3169, 0.0656], ["Se", "1a", 0.7085, 0.4501, 0.6821], ["Se", "1a", 0.7719, 0.5723, 0.317], ["Se", "1a", 0.912, 0.7076, 0.9435]], "relaxed_in": "r²SCAN", "starting_structure": "a calculated one from the Materials Project", "slab": {"atoms": 96, "thickness_A": 19.9, "surface_cell": {"a": 10.76, "b": 10.76, "gamma": 98.1}}}, "values": {"mean_surface_energy_J_per_m2": null, "ionisation_energy_eV": null, "electron_affinity_eV": null}, "ground_state": {"method": "r²SCAN", "program": "dft", "energy_above_hull_meV_per_atom": 3, "magnetic_order": "none"}, "notes_on_the_results": {"notes": ["As cut, the slab seems to have an electric field inside, from a polar cut or from charge that passes between its sides, and it wasn't relaxed. Another termination of this face needn't have one. Such a field tilts a slab's levels, and makes its energy depend on its thickness. So its figures are unreliable, and none is given as a value."], "on_the_method": {"known_error": "None applies, since it gives no value."}}, "run_times": {"this_property": ["The learned potential PET-OMat, first guess at the structure, which DFT may not use (16 atoms): 7 s on 4 vCPUs (AMD EPYC).", "The learned potential PET-OMat, screening and relaxations of candidate slabs, 5 runs (at most 128 atoms): from 89 s (1 face) to 7.9 min (20 faces) on 16 vCPUs (AMD EPYC), summing to 14 min.", "r²SCAN single point, 27 runs: from 21 s (16 atoms, 80 k-points) to 15 min (144 atoms, 20 k-points, cell with vacuum) on 16 vCPUs (AMD EPYC), summing to 98 min.", "r²SCAN single point, 4 runs (16 atoms, cell with vacuum): from 28 s (9 k-points) to 49 s (20 k-points) on 4 vCPUs (AMD EPYC), summing to 2.6 min.", "r²SCAN relaxation in a fixed cell, 6 runs (cell with vacuum): from 17 s (16 atoms, 16 k-points, 5 steps) to 5.5 min (144 atoms, 4 k-points, 7 steps) on 16 vCPUs (AMD EPYC), summing to 11 min.", "r²SCAN single point with band energies, 4 runs: from 16 s (16 atoms, 60 k-points, bands at 1 k-point) to 11 min (144 atoms, 5 k-points, bands at 14 k-points, cell with vacuum) on 16 vCPUs (AMD EPYC), summing to 14 min.", "r²SCAN single point with band energies (16 atoms, 48 k-points, bands at 1 k-point): 43 s on 4 vCPUs (AMD EPYC).", "HSE06 single point (16 atoms, 48 k-points): 54 s on 32 vCPUs (AMD EPYC).", "HSE06 single point, 2 runs (16 atoms, 9 k-points, cell with vacuum): 35 to 38 s each on 16 vCPUs (AMD EPYC).", "Together these used 37 vCPU-hours.", "These runs were for 8 cuts of its faces together."]}}